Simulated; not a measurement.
{"formula": "Ba6AuZn2N", "space_group": "P2_1/c", "property": "electric field gradients and quadrupole couplings", "method": {"name": "r²SCAN", "program": "dft", "known_error": "These runs use the DFT code's usual PAW data, as the ground state did."}, "notes": ["The gradients are for atoms at rest. Vzz is the tensor's principal value of largest size. A coupling is the size of eQVzz/h, for the isotope's tabulated quadrupole moment Q (Stone, IAEA, INDC(NDS)-0833, 2021). A site's number counts its element's sites in the structure's order.", "Spin–orbit coupling is left out, which can move the gradients at and beside Au. In our tests it moved some heavy elements' by next to nothing, and Bi's in Bi₂Se₃ by over half.", "At Ba1, Ba2, Ba3, Zn and N, a coarser mesh of k-points may change the gradient by up to a quarter, or by 0.04 × 10²¹ V/m² where it is small.", "The gradients are those of the magnetic state, whose order, uneven filling of the orbitals or slight distortion can give a site a gradient or an asymmetry that the structure's symmetry forbids. Where it makes a site's atoms differ, the largest is given. An NQR line leaves out the hyperfine field of that order, which would split it."], "caution": "The crystal's structure or ground state is in some doubt; see the notes after the results.", "structure": {"cell": {"a": 7.894, "b": 8.504, "c": 13.764, "beta": 123.78}, "sites": [["Ba", "4e", 0.1575, 0.1741, 0.4444], ["Ba", "4e", 0.282, 0.7169, 0.4469], ["Ba", "4e", 0.3834, 0.0256, 0.2726], ["Au", "2a", 0, 0, 0], ["Zn", "4e", 0.212, 0.0878, 0.7487], ["N", "2d", 0.5, 0, 0.5]], "relaxed_in": "r²SCAN", "starting_structure": "a calculated one from the Alexandria database"}, "values": {"sites": {"Ba1": {"Vzz_1e21_V_per_m2": -14.1, "asymmetry": 0.2, "isotope": "137Ba", "quadrupole_coupling_size_MHz": 80.5, "highest_NQR_line_MHz": 40.5}, "Ba2": {"Vzz_1e21_V_per_m2": -15.5, "asymmetry": 0.32, "isotope": "137Ba", "quadrupole_coupling_size_MHz": 88.2, "highest_NQR_line_MHz": 44.9}, "Ba3": {"Vzz_1e21_V_per_m2": -14.8, "asymmetry": 0.27, "isotope": "137Ba", "quadrupole_coupling_size_MHz": 84.7, "highest_NQR_line_MHz": 42.9}, "Au": {"Vzz_1e21_V_per_m2": 3.44, "asymmetry": 0.37, "Vzz_axis": "at 47° to its shortest bond (to Ba)", "isotope": "197Au", "quadrupole_coupling_size_MHz": 45.5, "highest_NQR_line_MHz": 23.3}, "Zn": {"Vzz_1e21_V_per_m2": 1.14, "asymmetry": 0.68, "isotope": "67Zn", "quadrupole_coupling_size_MHz": 3.37, "highest_NQR_line_MHz": 0.941}, "N": {"Vzz_1e21_V_per_m2": -0.6, "asymmetry": 0.65, "isotope": "14N", "quadrupole_coupling_size_MHz": 0.298, "highest_NQR_line_MHz": 0.272}}}, "ground_state": {"method": "r²SCAN", "program": "dft", "energy_above_hull_meV_per_atom": 57, "magnetic_order": "antiferromagnetic"}, "notes_on_the_results": {"notes": ["The gradient at Au is less sure than the known error says. Those of linear gold(I) were 11 to 38% too small, and those of square-planar gold(III) up to 1.9 mm/s off, most of all where the measured one is near zero.", "The remaining notes are on the crystal's structure and ground state.", "Only some starts reach its moments, and DFT often gives such a metal moments that the real one lacks, so this one's may not be real."]}, "run_times": {"this_property": ["r²SCAN single point with electric field gradients (20 atoms, 240 k-points, spin-polarised): 9.5 min on 16 vCPUs (Intel Xeon).", "r²SCAN single point with electric field gradients on a coarser k-mesh as a check (20 atoms, 120 k-points, spin-polarised): 17 min on 16 vCPUs (Intel Xeon).", "Together these used 7.0 vCPU-hours."]}}